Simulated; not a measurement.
{"formula": "NdMgNi4H7", "space_group": "F-43m", "property": "plasma frequency and Fermi velocity", "method": {"name": "r²SCAN", "program": "Our DFT code and BoltzTraP2 26.3.1", "known_error": "In our tests on 28 metals, its plasma frequencies missed the measured ones by 13% in the median and were mostly too high, most of all in the magnets Fe and FeSn, at 1.7 and 2.6 times the measured."}, "notes": ["BoltzTraP2 interpolated the bands from 98 irreducible k-points. The sums over the Fermi surface are at 300 K, without spin–orbit coupling, averaged over magnetic domains. The plasma frequency is Drude's, unscreened. All electrons are taken to have one mean free path λ, which isn't calculated. Correlations that make electrons heavier are left out.", "These are the figures of the magnetic order that is given, and can change much with that order.", "The remaining notes are on the crystal's structure and ground state.", "Nd is calculated as trivalent, with its 4f electrons held in the core, so their moment and levels are left out. Its PAW file is pslibrary's, regenerated with an added f projector that was set by agreement with VASP."], "caution": "The crystal's structure or ground state is in some doubt; see the notes after the results.", "structure": {"cell": {"a": 7.633}, "sites": [["Nd", "4a", 0, 0, 0], ["Mg", "4c", 0.25, 0.25, 0.25], ["Ni", "16e", 0.6227, 0.6227, 0.6227], ["H", "4b", 0.5, 0.5, 0.5], ["H", "24g", 0.5106, 0.25, 0.25]], "relaxed_in": "r²SCAN", "starting_structure": "a calculated one from the Materials Project"}, "values": {"plasma_frequency_eV": 1.89, "rms_fermi_velocity_1e5_m_per_s": 1.81, "resistivity_times_mean_free_path_1e-16_ohm_m2": 26.4}, "ground_state": {"method": "r²SCAN", "program": "our DFT code", "energy_above_hull_meV_per_atom": 100, "magnetic_order_without_4f_moments": "antiferromagnetic", "kind_of_order_is_decided_in_this_method": false}, "notes_on_the_results": {"notes": ["On their own k-mesh, these sums have 0.36 states per eV and atom at the Fermi level.", "The remaining notes are on the crystal's structure and ground state.", "The magnetic order is undecided, since the lowest states are too close to rank with confidence. DFT often gives a metal weak moments, outside its 4f shells, that the real one lacks, so this one's may not be real.", "In its magnetic order, a distortion strains the crystal by up to 0.3% and shifts atoms by up to 0.03 Å, which is averaged out in the structure that is given."]}, "run_times": {"this_property": ["Our DFT code, r²SCAN single point with band energies, 3 runs (26 atoms, 512 k-points, spin-polarised): from 40 s (bands at 48 k-points) to 89 s (bands at 320 k-points) on 16 vCPUs (AMD EPYC), summing to 3.1 min.", "BoltzTraP2, band interpolation and Boltzmann transport, 2 runs (26 atoms, 10 bands): 6 s (48 irreducible k-points) and 6 s (98 irreducible k-points) on 4 vCPUs (Intel Xeon).", "Together these used 51 vCPU-minutes."]}}